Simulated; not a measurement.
{"formula": "SrC2", "space_group": "I4/mmm", "property": "relaxed structure and ground state", "method": {"name": "optB86b-vdW", "program": "VASP 6.6.1", "in_general": "The crystal is relaxed with density functional theory in VASP, a plane-wave PAW code, using optB86b-vdW, a nonlocal van der Waals functional, with spin. DFT starts from a learned potential's guess (PET-MAD or PET-OMat) where that lies near the starting structure, and from the starting structure too where the guess goes far. A few collinear magnetic orders are tried wherever a moment survives, and the relaxation keeps the starting symmetry unless such an order lowers it. All this is at 0 K, for perfectly ordered crystals, without zero-point energy, spin–orbit coupling or a Hubbard U. VASP gives the energies, forces and stresses, and our own optimiser moves the atoms and the cell, with the stress corrected for the finite cutoff."}, "structure": {"cell": {"a": 4.069, "c": 6.782}, "sites": [["Sr", "2a", 0, 0, 0], ["C", "4e", 0, 0, 0.407]], "relaxed_in": "optB86b-vdW", "starting_structure": "a calculated one from the Materials Project", "before_relaxation": {"space_group": "I4/mmm", "cell": {"a": 4.098, "c": 6.813}, "sites": [["Sr", "2a", 0, 0, 0], ["C", "4e", 0, 0, 0.4079]]}}, "values": {"volume_Å3_per_atom": 18.72, "density_g_per_cm3": 3.3, "formation_energy_eV_per_atom": -0.072, "band_gap_eV": 1.59, "least_direct_gap_eV": 2.4, "magnetic_order": "none"}, "notes_on_the_results": {"notes": ["Relaxed SrC₂: space group I4/mmm, 3 atoms in the primitive cell, 18.72 Å³ per atom, 3.30 g/cm³", "Neighbours: Sr has 10 C (2 at 2.76 and 8 at 2.95 Å). C has 1 C at 1.26 Å and 5 Sr (1 at 2.76 and 4 at 2.95 Å).", "Formation energy: −0.072 eV per atom, from fcc Sr (space group Fm-3m) and graphite (space group P6_3/mmc).", "Magnetism: no moments survive from a start with parallel spins.", "Band gap (optB86b-vdW): 1.59 eV, indirect, from a point near k = (0.01, 0, 0.77) to the zone-boundary point k = (0.5, 0.5, 0). The least direct gap is 2.40 eV, at the zone-boundary point k = (0.5, 0.5, 0). Here k is in the reciprocal axes of the conventional cell."]}, "run_times": {"this_calculation": ["VASP, optB86b-vdW single point, 2 runs (3 atoms): 15 s (75 k-points, spin-polarised, light settings) and 18 s (432 k-points) on 16 vCPUs (Intel Xeon).", "The learned potential PET-OMat, finite-difference Hessian to precondition DFT's relaxation (3 atoms): 10 s on 4 vCPUs (AMD EPYC).", "VASP, optB86b-vdW relaxation (3 atoms, 75 k-points, 4 steps): 38 s on 16 vCPUs (Intel Xeon).", "VASP, optB86b-vdW single point with band energies (3 atoms, 200 k-points, bands at 128 k-points): 19 s on 16 vCPUs (AMD EPYC).", "Together these used 25 vCPU-minutes."]}}